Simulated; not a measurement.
{"formula": "YbZn", "space_group": "Pm-3m", "property": "optical response and colour of a metal", "method": {"name": "r²SCAN", "program": "dft", "known_error": "In our tests on 21 metals, its reflectance near 633 nm missed the measured one by 4 percentage points in the median, but by 19 to 28 in copper, TiN and AuAl₂, and in an earlier test by 38 in VN."}, "notes": ["The spectrum is that of independent particles, without local fields or spin–orbit coupling. The free electrons' damping isn't calculated, but taken as 0.1 eV. The transitions between bands are smeared by 0.1 eV, and their lifetimes, which would smooth peaks and dips, are left out.", "A reflectance is a flat surface's at normal incidence, and the colour is that of its mirror reflection in daylight. They and ε are means over polarisations. The film is free-standing and has that mean ε, and the sunlight is AM1.5G. The sphere is far smaller than the wavelength, and a value for a range is a mean over photon energy. The dip is the lowest clear local minimum from 390 to 750 nm, and its place is only rough.", "Correlation, which makes the electrons of a narrow f band heavier, is left out, so the real plasma energies are probably lower. r²SCAN misplaces the f levels of Yb, so the transitions from or to them are unreliable.", "The lowest plasmon is taken as the first energy at which ε₁ rises through zero with an ε₂ under 2, or under 5 if that zero is sharp. The strongest peak of energy loss can lie far higher. Over 8 eV ε₁ often grazes zero, so the plasmon can be many eV wide, and another zero could have counted. Its energy hasn't been tested against measurement.", "The remaining notes are on the crystal's structure and ground state.", "r²SCAN binds trivalent Yb too weakly, by about 0.6 eV for each Yb atom beyond its usual error, and divalent YbCl₂ by 0.4, in our tests against measurement. It also puts Yb's filled 4f levels too high, which narrows the gap of a compound of divalent Yb or closes it."], "caution": "The crystal's structure or ground state is in some doubt; see the notes after the results.", "structure": {"cell": {"a": 3.545}, "sites": [["Yb", "1a", 0, 0, 0], ["Zn", "1b", 0.5, 0.5, 0.5]], "relaxed_in": "r²SCAN", "starting_structure": "a measured one from the Crystallography Open Database"}, "values": {"unscreened_plasma_energy_of_free_electrons_eV": 4.43, "lowest_plasmon_eV": 11.71, "interband_onset_eV": null, "reflectance_percent": {"450 nm": 47, "550 nm": 47, "633 nm": 59, "650 nm": 62}, "permittivity_at_633_nm": {"ε1": -6.1, "ε2": 8.7}, "dip_in_reflectance": {"wavelength_nm": 520, "reflectance_percent": 47}, "interband_ε2": {"0.5 eV": 76, "0.75 eV": 74, "1 eV": 31, "1.25 eV": 30, "1.5 eV": 15, "2 eV": 8.5, "3 eV": 11, "5 eV": 4.3}, "plasmonic_quality_−ε1/ε2_at_633_nm": 0.7, "colour_CIELAB": {"L*": 76, "a*": 6, "b*": 2, "C*": 6}, "sunlight_absorbed_by_an_opaque_piece_percent": 35, "daylight_through_a_10_nm_film_percent": 40, "absorption_of_a_small_sphere_in_water_um2_per_um3": {"400 to 700 nm": 24, "700 to 1350 nm": 4.7}, "mean_interband_ε2_from_800_to_2500_nm": 43}, "ground_state": {"method": "r²SCAN", "program": "dft", "energy_above_hull_meV_per_atom": 0, "magnetic_order": "none"}, "notes_on_the_results": {"notes": ["With the transitions between bands, the lowest plasmon lies at 11.71 eV, where the mean ε₁ rises through zero and ε₂, with the free electrons' part, is 0.58.", "Up to 8 eV, the mean ε₂ of the transitions between bands has a local peak of 12 at 3.1 eV. It is already over 1 at 0.3 eV, the lowest energy that is looked at, so no onset is given. A clear window, in which it stays under 1 just above the plasmon, is looked for only where the plasmon lies under 5 eV.", "The absorption of a small sphere of it in water has no strong, clear peak between 0.5 and 5 eV, but rises to 120 μm² per μm³ by 5 eV. The sphere's plasmon needs ε₁ near −3.5 and a small ε₂.", "The remaining notes are on the crystal's structure and ground state.", "Its volume ends 7% smaller than in the measured structure from which it began, which is beyond the usual error.", "Learned potentials relaxed some other structures of this formula and put them higher, and DFT didn't calculate them, so one may still be lower.", "Spin–orbit coupling takes the ground state's density of states at the Fermi level from 0.87 to 1.59 per eV per atom. So large a change may come from a sharp peak, and is then unreliable."]}, "run_times": {"this_property": ["r²SCAN single point with independent-particle optics (2 atoms, 1,372 k-points, 19 empty bands): 24 s on 4 vCPUs (AMD EPYC)."]}}